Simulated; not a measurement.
{"formula": "CoCmO3", "space_group": "R-3c", "property": "magnetic ordering temperature, exchange couplings and magnons", "method": {"name": "r²SCAN+U (U = 2.3 eV on Co) fit to collinear orders' energies, with a classical Monte Carlo", "program": "The DFT code and UppASD 6.0.2", "known_error": "Our tests had too few crystals with such spins to give its error."}, "notes": ["The couplings are from the energies of collinear orders, with the relaxed crystal held. 12 runs were made, in cells of up to 20 atoms. The k-meshes have 48 to 108 points.", "The Curie–Weiss temperature is much rougher than an ordering temperature, and can have the wrong sign where couplings compete.", "With the same couplings, quantum spins S would have mean-field and Curie–Weiss temperatures (S + 1)/S times as large as these classical ones.", "With a U the couplings and magnons may still be too strong. Classical spins order too low, which can hide that in the temperature.", "The remaining notes are on the crystal's structure and ground state.", "Nearly all the compounds of Cm from which the hull is built are copies of like elements' compounds, so a missing competing phase is likelier than usual.", "In our tests on oxides, the gap in r²SCAN with a U missed measured ones by 0.5 eV on average, and was about as often too wide as too narrow.", "With spin–orbit coupling a gap in r²SCAN+U is usually too narrow, so it needn't be nearer the real one than the gap without.", "r²SCAN+U can choose the wrong magnetic order, or give one to a crystal that really has none."], "caution": "Some of these results are doubtful; see the notes after them.", "values": {"neel_temperature_K": null}, "structure": {"cell": {"a": 5.409, "c": 12.743}, "sites": [["Co", "6b", 0, 0, 0], ["Cm", "6a", 0, 0, 0.25], ["O", "18e", 0.4296, 0, 0.25]], "relaxed_in": "r²SCAN+U (U = 2.3 eV on Co)", "starting_structure": "a guess, made by putting other elements into another crystal's structure, with its cell estimated from like compounds, by learned potentials and a fit to DFT's volumes"}, "ground_state": {"method": "r²SCAN+U", "program": "dft", "energy_above_hull_meV_per_atom": 40, "magnetic_order": "antiferromagnetic"}, "notes_on_the_results": {"notes": ["The fit is too poor for any of the figures below to be given as a value. Such a misfit comes from couplings of more than two spins, from orbitals that are filled differently in different orders, or from longer couplings than could be fitted.", "They are fitted to E = −Σ J e·e over pairs of unit vectors, so a positive J favours parallel spins. There are 5 couplings, out to 7.6 Å, which take in those of longer bonds. Of the couplings, 3 are too small to tell from none, and taken as none. The fit has no separate term for one bond within that reach, at 6.60 Å, so its coupling is either missing or taken in by others. The fit misses the energies by 1.1 meV per spin, where those energies span 10 meV per spin. The spins are Cm 7.0 μB, by the orders' net moments. Spin–orbit coupling is left out, and the functional describes the f moments of Cm badly, so what follows may be far from the truth.", "The chief couplings in meV, each with the first atom's number of such neighbours and how their spins lie: Cm–Cm −1.66 (6 at 3.78 Å, opposed), +0.74 (6 at 5.41 Å, parallel).", "All of one atom's couplings add up to: Cm +14.4 meV. In such a sum each counts as positive where it favours this order. In the model, parallel spins lie 9.9 meV per spin above this order, with the structure held.", "In the model this order is stable against every small turn, so no spiral, canting or other order lies lower.", "In a classical Monte Carlo (UppASD) it orders at 44 K, against 56 K in mean field. The Curie–Weiss temperature is −21 K for these classical spins.", "Magnons, by UppASD's linear spin-wave theory without anisotropy: their band is 4.8 meV wide, and long waves travel at 1.5 km/s in the fastest direction and 0.92 in the slowest.", "The remaining notes are on the crystal's structure and ground state.", "Another structure of this formula, one built by analogy with a form of NdCoO₃, in space group Pnma, lies 14 meV per atom below the crystal."]}, "run_times": {"this_property": ["r²SCAN+U single point, 11 runs (spin-polarised): from 34 s (10 atoms, 108 k-points) to 3.9 min (20 atoms, 50 k-points) on 4 vCPUs (Intel Xeon), summing to 23 min.", "r²SCAN+U single point (20 atoms, 50 k-points, spin-polarised): 40 s on 16 vCPUs (Intel Xeon).", "UppASD, classical Heisenberg Monte Carlo temperature scan with the model's ground state and spin waves (2 spins and 12 couplings per cell, supercells of some thousands of spins): 22 s on 16 vCPUs (AMD EPYC).", "Together these used 1.8 vCPU-hours."]}}